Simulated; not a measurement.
{"formula": "NaAgBi2S4", "space_group": "I-4m2", "property": "a calculation that gave no result", "of": {"calculation": "an absorption spectrum with spin–orbit coupling", "settings": {"gap": "HSE06", "wavelength": 589, "thickness": 500}}, "method": {"name": "an absorption spectrum with spin–orbit coupling, for the crystal as relaxed in r²SCAN", "program": "dft"}, "notes": ["The remaining notes are on the crystal's structure and ground state.", "The ground state's two gaps alone don't show whether spin–orbit coupling has inverted the bands.", "r²SCAN puts Cu's and Ag's filled d levels too high, so such a compound's gap is typically 0.6 to 1.1 eV too narrow, and can close.", "With spin–orbit coupling a gap in r²SCAN is usually too narrow, unless the bands are inverted, so it needn't be nearer the real one than the gap without."], "structure": {"cell": {"a": 5.618, "c": 11.609}, "sites": [["Na", "2a", 0, 0, 0], ["Ag", "2c", 0, 0.5, 0.25], ["Bi", "2b", 0, 0, 0.5], ["Bi", "2d", 0, 0.5, 0.75], ["S", "4e", 0, 0, 0.2578], ["S", "4f", 0, 0.5, 0.5066]], "relaxed_in": "r²SCAN", "starting_structure": "a calculated one from the Alexandria database"}, "ground_state": {"method": "r²SCAN", "program": "dft", "energy_above_hull_meV_per_atom": 34, "magnetic_order": "none"}, "notes_on_the_results": {"notes": ["With spin–orbit coupling r²SCAN's bands have no gap, against 0.49 eV without it, and a metal's spectrum with the coupling hasn't been set up here."]}, "run_times": {"this_calculation": ["r²SCAN single point (8 atoms, 200 k-points): 12 s on 4 vCPUs (Intel Xeon).", "r²SCAN+SOC single point with band energies (8 atoms, 75 k-points, with a search for the band edges over many further k-points): 15 s on 16 vCPUs (Intel Xeon).", "Together these used 4.8 vCPU-minutes."]}}